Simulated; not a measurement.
{"step": "CH3CH2OH* → CH3CHOH* + H*", "covered_by": "CO*, 10 in the cell, or 9.8 a nm²", "face": "Ru(0001)", "about": "Part of a network of reactions for the thermal atomic layer deposition of Ru on itself. The slab was cut from the crystal at rev-vdW-DF2's lattice (a = 2.711, c = 4.276 Å), and is 6.4 Å thick, with its lowest 50% of atoms held. In rev-vdW-DF2's tests of this slab with Cl, CO and an adatom, a finer k-mesh than the energies' moved an energy of adsorption by up to 0.01 eV (0.5%), a wider cell (where the site was the same) by 0.01 eV (0.6%), and more held layers by 0.07 eV (3.3%), where the percentages are of those energies' mean size.", "method": "Plane-wave PAW DFT in our DFT code. rev-vdW-DF2 made the structures and vibrations, from starts that learned potentials proposed, and r²SCAN+rVV10, optB88-vdW and RPBE are single points on those structures. optB88-vdW is close kin to rev-vdW-DF2, so their agreement shows little. RPBE has no dispersion, so it binds large fragments too weakly, to the slab and to each other. A star marks what is adsorbed. Energies are electronic, with no zero-point energy unless they say so. PET-MAD ran with D3 dispersion. The slab is Ru64, with its lowest 32 atoms held, in a cell of 1.02 nm² by 25 Å, with a dipole correction. Its k-mesh is 2×2 shifted for structures and 3×3 shifted for energies, which are extrapolated from a Gaussian smearing of 0.2 eV. Each energy had a search for lower electronic states. rev-vdW-DF2's also tested for a magnet, and the other methods have spin only where it found one. In a bond or a structure the slab's atoms are marked (s) and the layer's (l), and z is from the slab's highest atom under the layer alone. Atoms count as bonded within 1.22 times the sum of their covalent radii plus 0.1 Å, and hollows of different stacking aren't told apart. Wavenumbers are with the slab held still, so by the reduced mass the stretch of a bond to one of its atoms is too low, by up to about half where that atom is much the lighter. The layer is held still too, so the stretch of a heavy atom's bond to one of its light atoms can be several times too low. The layer's copies are spectators, and whatever the equation names is added to them. Every structure has that same count, which stay whole on the slab but are arranged anew, and its energy is taken against the layer alone, as its own search arranged it, which needn't be the lowest way. What is added can squeeze the spectators into the rest of a small cell, which can cost more than on a wide face at this coverage. Only a metal atom that is added, bare or in a complex, may bond to spectators, and not if one of its ligands is their like. Any other bond to one counts as another species, and so as another step. Whether such a layer would form, or last at a process's temperature, isn't tested here. Each reactant and product is at its lowest found, in a cell of its own with the whole layer.", "the_layer_alone_in_rev-vdW-DF2": {"copies_by_their_bonds": {"C to 3 Ru": 7, "C to 1 Ru": 3}}, "search": "The learned potential PET-MAD began 18 scans and 40 guesses with the bonds half made, tried tops in 112 further arrangements of the spectators, and refined the lowest. DFT tried 3 of its lowest paths, and a lower one may exist. Moves between sites, of the spectators too, are taken to be faster than the step.", "known_errors": ["Against 15 barriers of small molecules on Ru, Rh, Ir and NiAl, derived from measurements (three are those of functionals that match molecular beams, one of them RPBE), the mean absolute error was 0.41 eV (46% of the mean size) in rev-vdW-DF2, 0.50 (55%) in r²SCAN+rVV10, 0.35 (39%) in optB88-vdW and 0.16 (18%) in RPBE. On average rev-vdW-DF2 put the 7 from the gas 0.56 eV (77%) too low, the 5 splittings on the surface 0.29 eV (31%) too low and the 3 recombinations 0.28 eV (22%) too high. In rev-vdW-DF2, 29 differences between them of over 0.2 eV (0.87 on average) were 58% off, and 86% had the right sign. So rev-vdW-DF2 missed our pass mark (0.2 eV and 25%, with differences under 50% off and 85% right in sign). RPBE met it. Trends between faces are barely tested. No measured case had a halogen, a precursor or a large ligand, or was on Mo or a silicide.", "That check is of clean faces. Among spectators only two values were checked, water's binding among O on Ru and CO's barrier to burning among O on Rh (with 0.44 of a layer, against the measured 0.5), and the mean absolute error was 0.18 eV (20% of the mean size) in rev-vdW-DF2, 0.33 (37%) in r²SCAN+rVV10, 0.18 (21%) in optB88-vdW and 0.27 (30%) in RPBE. These are too few for a pass.", "A lower arrangement may exist. A fragment that is no step's reactant has seldom had such a start.", "Of 161 random states and tops on covered faces, a search twice as long from another seed found one lower by over 0.1 eV for 29 (18%), by 1.12 eV at most, and only a higher one for 25. It found one for 1 of the 2 that had none.", "In 14 random cases with no spin in the narrower cells, VASP's r²SCAN+rVV10 gave the saddles' heights over their two ends within 0.008 eV of this program's on average (1.0% of their mean size), and 0.04 eV at worst."], "outcome": "The top is a saddle that was converged on DFT's forces, with a negative curvature along its mode. DFT relaxations from its two sides gave the structures before and after it. Those could stop at 0.05 eV/Å, so either may be a shelf and no true minimum.", "top_above_the_reactants_eV": {"covered": {"rev-vdW-DF2": 1.35, "r²SCAN+rVV10": 1.33, "optB88-vdW": 1.51, "RPBE": 1.78, "range": "0.45 eV, 30% of their mean size (0.18 eV without RPBE)"}, "clean": {"rev-vdW-DF2": 0.63, "r²SCAN+rVV10": 0.63, "optB88-vdW": 0.75, "RPBE": 0.83}}, "top_above_the_free_molecule_eV": {"covered": {"rev-vdW-DF2": 0.26, "r²SCAN+rVV10": 0.06, "optB88-vdW": 0.32, "RPBE": 1.96, "range": "1.90 eV, 292% of their mean size (0.26 eV without RPBE)", "signs": "agree"}, "clean": {"rev-vdW-DF2": -0.2, "r²SCAN+rVV10": -0.39, "optB88-vdW": -0.12, "RPBE": 0.8}}, "top_above_the_products_eV": {"covered": {"rev-vdW-DF2": 1.1, "r²SCAN+rVV10": 0.97, "optB88-vdW": 1.18, "RPBE": 1.8, "range": "0.83 eV, 66% of their mean size (0.21 eV without RPBE)"}, "clean": {"rev-vdW-DF2": 0.86, "r²SCAN+rVV10": 0.94, "optB88-vdW": 0.82, "RPBE": 0.73}}, "reaction_energy_eV": {"covered": {"rev-vdW-DF2": 0.26, "r²SCAN+rVV10": 0.36, "optB88-vdW": 0.32, "RPBE": -0.03, "range": "0.39 eV, 161% of their mean size (0.10 eV without RPBE)", "signs": "too near zero to tell"}, "clean": {"rev-vdW-DF2": -0.22, "r²SCAN+rVV10": -0.31, "optB88-vdW": -0.07, "RPBE": 0.09}}, "rise_of_the_top_from_the_clean_face_eV": {"rev-vdW-DF2": 0.46, "r²SCAN+rVV10": 0.45, "optB88-vdW": 0.45, "RPBE": 1.16, "range": "0.71 eV, 113% of their mean size (0.01 eV without RPBE)", "signs": "agree"}, "rates": {"about": "By transition-state theory, at kT/h over the highest in free energy of the top and the two sides, with no tunnelling, diffusion or count of equivalent paths. Where two fragments meet, a constant is per site, and is to be multiplied by both coverages. The adsorbate's atoms vibrate harmonically on a rigid slab, with imaginary modes and those under 50 cm⁻¹ raised to that, which understates the entropy of what is loosely bound. They leave out the layer's own vibrations and the entropy of its arrangements.", "°C": [200, 300, 400], "forward": {"rev-vdW-DF2_zero_point_change_to_the_top_eV": -0.19, "rev-vdW-DF2_prefactor_over_the_top_at_300_°C_per_s": "2.8e+12", "log10_rate_constant_per_s": {"rev-vdW-DF2": [0.0, 2.2, 3.8], "r²SCAN+rVV10": [0.3, 2.4, 4.0], "optB88-vdW": [-1.6, 0.9, 2.6], "RPBE": [-4.5, -1.5, 0.6], "range": [4.8, 3.9, 3.4], "range_without_RPBE": [1.9, 1.5, 1.4]}}, "backward": {"rev-vdW-DF2_zero_point_change_to_the_top_eV": 0.02, "rev-vdW-DF2_prefactor_over_the_top_at_300_°C_per_s": "5.5e+11", "log10_rate_constant_per_s": {"rev-vdW-DF2": [-0.2, 1.9, 3.4], "r²SCAN+rVV10": [1.2, 3.0, 4.3], "optB88-vdW": [-1.1, 1.1, 2.7], "RPBE": [-7.7, -4.3, -1.9], "range": [8.9, 7.3, 6.2], "range_without_RPBE": [2.3, 1.9, 1.6]}}, "from_the_gas": {"about": "Of an ideal gas that is trapped at every collision, and then either leaves or takes this step, on 15 sites a nm². It assumes a free way to where the path begins, which may be a ready hole in the layer, so the real chance may be orders of magnitude lower.", "collisions_per_site_and_s_at_10_Pa": [12000.0, 11000.0, 10000.0], "log10_chance_per_collision_if_the_way_in_is_free": {"rev-vdW-DF2": [-6.8, -6.4, -6.1], "r²SCAN+rVV10": [-4.7, -4.7, -4.6], "optB88-vdW": [-7.5, -7.0, -6.6], "RPBE": [-24.9, -21.4, -18.8], "range": [20.2, 16.7, 14.2], "range_without_RPBE": [2.8, 2.3, 2.0]}}}, "in_rev-vdW-DF2": {"apart": {"CH3CH2OH*": "O to 1 Ru", "CH3CHOH*": "it lies clear of the slab", "H*": "H to 3 Ru"}, "along_the_path": {"before": {"eV_against_the_top_on_the_structures_mesh": -0.99, "parting_C5–H7_Å": 1.11, "bonded": "O to 1 Ru"}, "top": {"eV_against_the_top_on_the_structures_mesh": 0.0, "parting_C5–H7_Å": 1.7, "bonded": "C to 1 Ru; H to 1 Ru; O to 1 Ru"}, "after": {"eV_against_the_top_on_the_structures_mesh": -0.43, "parting_C5–H7_Å": 2.54, "bonded": "C to 1 Ru; H to 3 Ru; O to 1 Ru"}}, "at_the_top": {"bonds_to_the_slab_Å": {"C5–Ru(s)": [2.4], "H7–Ru(s)": [1.69], "O8–Ru(s)": [2.23]}, "own_bonds_Å": {"C1–H2": 1.1, "C1–H3": 1.1, "C1–H4": 1.1, "C1–C5": 1.5, "C5–H6": 1.1, "C5–O8": 1.43, "O8–H9": 1.0}, "bader_charge_e": 0.07, "bader_charges_e": {"C1": 0.02, "H2": 0.08, "H3": 0.06, "H4": 0.04, "C5": 0.33, "H6": 0.07, "H7": -0.07, "O8": -1.06, "H9": 0.61}, "work_function_eV": {"the_layer_alone": 6.91, "with_it": 6.32}, "wavenumbers_cm-1": "785i 121 148 199 224 227 256 384 475 505 771 816 910 1012 1054 1098 1250 1364 1366 1421 1426 1749 2937 2974 3024 3064 3241", "to_the_nearest_spectators_Å": ["H9–O(l) 1.86", "H3–O(l) 2.35", "H2–O(l) 2.42"], "structure_Å": "C1 0.00 0.00 3.47; H2 0.39 1.02 3.50; H3 0.84 -0.70 3.57; H4 -0.69 -0.13 4.32; C5 -0.79 -0.22 2.21; H6 -1.66 0.44 2.16; H7 0.60 -0.35 1.25; O8 -1.28 -1.55 2.09; H9 -0.60 -2.18 2.46; Ru(s) -0.20 0.40 -0.03; Ru(s) -1.51 -1.88 -0.11; O(l) 0.97 -3.17 2.53; O(l) 3.02 -0.85 2.72; O(l) -0.09 3.24 2.67"}}, "notes": ["CH3CHOH* is bound differently on the clean face (C to 2 Ru; H to 1 Ru; O to 1 Ru), so the two faces' values are of unlike states.", "In RPBE the reactant lies above the free molecule at this structure, so barriers and rates from that state mean little there."], "doubts": ["The barrier to getting through the layer from the gas has no estimate here, and may be what limits this step.", "Some of these results are doubtful; see the notes after them."], "notes_on_the_results": {"doubts": ["CH3CHOH* has no bond to the surface, but a Bader charge of +0.85 e in rev-vdW-DF2. The energy of such a transfer of charge depends on the cell's area, and these functionals tend to overstate it."]}, "run_times": ["a search for a fragment's layers with the learned potential PET-MAD (104 atoms): 2,716 s on 16 vCPUs (AMD EPYC).", "anneals by molecular dynamics, and relaxations with a learned potential, and not DFT (84 atoms): 67 s on one shared H100.", "relaxations with a learned potential, and not DFT (84 atoms): 2 s on one shared H100.", "rev-vdW-DF2 relaxation of a slab in our DFT code, 4 runs (84 atoms): 60 to 220 s each on 16 vCPUs (AMD EPYC, Intel Xeon).", "rev-vdW-DF2 single point on a slab in our DFT code, with a search for lower electronic states, 4 runs (84 to 93 atoms): 28 to 442 s each on 16 vCPUs (AMD EPYC, Intel Xeon).", "a search for a fragment's poses with the learned potential PET-MAD (73 atoms): 153 s on 16 vCPUs (AMD EPYC).", "a search for a step's saddles with the learned potential PET-MAD, 2 runs (73 to 93 atoms): 851 to 2,439 s each on 16 vCPUs (AMD EPYC).", "a search for a fragment's poses among spectators with the learned potential PET-MAD (93 atoms): 685 s on 16 vCPUs (Intel Xeon).", "rev-vdW-DF2 search for a saddle and its ends in our DFT code, with the learned potential PET-MAD choosing the steps (93 atoms): 848 s on 16 vCPUs (AMD EPYC).", "r²SCAN+rVV10 single point on a slab in our DFT code, with a search for lower electronic states, 2 runs (84 to 93 atoms): 212 to 264 s each on 16 vCPUs (AMD EPYC, Intel Xeon).", "optB88-vdW single point on a slab in our DFT code, with a search for lower electronic states, 2 runs (84 to 93 atoms): 76 to 328 s each on 16 vCPUs (AMD EPYC, Intel Xeon).", "RPBE single point on a slab in our DFT code, with a search for lower electronic states, 2 runs (84 to 93 atoms): 48 to 51 s each on 16 vCPUs (AMD EPYC).", "rev-vdW-DF2 force constants of an adsorbate by finite differences in our DFT code, 2 runs (93 atoms): 1,197 to 1,885 s each on 16 vCPUs (Intel Xeon)."]}